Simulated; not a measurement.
{"formula": "Li2PrTbO2Se2", "space_group": "P4mm", "property": "band gap", "method": {"name": "HSE06, without phonons or spin–orbit coupling", "program": "our DFT code", "known_error": "In our tests on six semiconductors with 4f electrons in the core, HSE06's gap was narrower than the measured one, mostly an edge of absorption, by 0.35 eV on average and by up to 0.6."}, "notes": ["Real 4f levels can lie within the gap, and absorb light below it.", "Coordinates of k are in the reciprocal axes of the conventional cell.", "The remaining notes are on the crystal's structure and ground state.", "Pr and Tb are calculated as trivalent, with their 4f electrons held in the core, so those moments and levels are left out. Their PAW files are pslibrary's, regenerated with an added f projector that was set by agreement with VASP."], "values": {"band_gap_eV": 3.51, "gap_type": "direct", "valence_top_at": "Γ", "conduction_bottom_at": "Γ", "least_direct_gap_eV": 3.51}, "structure": {"cell": {"a": 3.983, "c": 8.999}, "sites": [["Li", "2c", 0.5, 0, 0], ["Pr", "1a", 0, 0, 0.3723], ["Tb", "1b", 0.5, 0.5, 0.63], ["O", "2c", 0.5, 0, 0.5117], ["Se", "1a", 0, 0, 0.8278], ["Se", "1b", 0.5, 0.5, 0.1778]], "relaxed_in": "r²SCAN", "starting_structure": "a calculated one from the Open Quantum Materials Database"}, "ground_state": {"method": "r²SCAN", "program": "our DFT code", "energy_above_hull_meV_per_atom": 15, "band_gap_eV": 3.15, "magnetic_order_without_4f_moments": "none"}, "notes_on_the_results": {"notes": ["The valence bands are as high at a point near k = (0.12, 0, 0), to within 0.01 eV.", "The remaining notes are on the crystal's structure and ground state.", "Pr's filled 4f level can really lie above the anions' bands, and narrow the gap greatly. Pr₂O₃'s measured optical gap is 3.9 eV (quoted by Boust et al., arXiv:2110.00400), while in our test HSE06 gave 5.3 with Pr's 4f shell frozen. Tb's filled 4f level can really lie above the anions' bands, and narrow the gap greatly. Tb₂O₃'s measured optical gap is 3.8 eV (quoted by Gillen et al., arXiv:1208.0503), while in our test HSE06 gave 5.1 with Tb's 4f shell frozen."]}, "run_times": {"this_property": ["Our DFT code, HSE06 single point with band energies, 2 runs (8 atoms, 75 k-points): 27 s (bands at 1 k-point) and 63 s (bands at 5 k-points) on 16 vCPUs (Intel Xeon)."]}}